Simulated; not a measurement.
{"material": "amorphous SiO₂/largely crystalline HfO₂ with an oxide layer of 75% Ti and 25% Hg", "family": "dipole layers between amorphous silica and largely crystalline hafnia", "design": {"dopant": "Ti", "codopant": "Hg", "share": 25}, "added_cations_1e14_per_cm2": {"Hg": 1.81, "Ti": 5.44}, "method": "Learned potentials made this structure. NEP89 quenched the two films, and PET-MAD relaxed them, and then, with every mass set to 25 u, melted the middle of the stack at 5000 K, held it at 3200 K for 4.5 ps, cooled it to 1400 K in 9 ps and then to 100 K, and relaxed it. r²SCAN at 500 eV (PAW, Γ point, dipole correction) then relaxed it for up to 12 steps, towards 0.12 eV/Å. Atoms tagged 0 stayed where the potentials put them, and those tagged 2 moved as one body. The undoped stacks' and crystalline oxides' values were calculated beforehand in the DFT code, with the same PAW files. A threshold shift is the vacuum step of a blank, which is the same stack with a layer of HfO₂, less this stack's.", "check_against_measurements": "This method missed its check: for six elements, differences between mean shifts were 0.32 V off, where 0.25 was allowed and predicting no change gives 0.44. That supports a large change's direction, and not its size. The other quantities are unchecked. No measured shift was compared for Hg. Measured with Ti alone, in other stacks: about +0.25 V for 1 nm of its oxide (Maeng et al., Applied Physics Letters 96, 082905, 2010).", "limits": "There is no silicon channel, gate metal or fixed charge, and the layer was put at the interface by hand. The potentials have no explicit long-range electrostatics. PET-MAD's energies favour large dipoles more than r²SCAN's do, so it probably exaggerates differences between layers. The slab's free faces can set its gap. The melt's height is fixed by an assumed volume for each oxide, which the added thickness mostly repeats.", "note": "This is one small glass. Its step scatters from glass to glass by 0.6 to 1.2 V, depending on the layer, so only the mean of many is a prediction. A state's shares are as the DFT code divides it among the atoms, and another division would give other shares.", "zero_of_the_shifts": "The blank only adds HfO₂ to HfO₂, which should shift nothing, yet its vacuum step lies 0.26 ± 0.05 V from that of the stack with no layer, for an unknown cause. So the zero of these shifts is unsure by about that much, and those from the blank were mostly more negative than the measured ones.", "threshold_shift_of_all_cells_V": {"mean": -0.39, "standard_error": 0.068, "cells": 112, "mean_from_the_stack_with_no_layer": -0.12}, "r2SCAN": {"vacuum_step_hafnia_less_silica_eV": -1.918, "slab_gap_eV": 1.75, "highest_filled_state_shares": {"O": 0.9, "Si": 0.01, "Hf": 0.04, "Ti": 0.01, "Hg": 0.05}, "lowest_empty_state_shares": {"O": 0.38, "Si": 0.01, "Hf": 0.02, "Ti": 0.04, "Hg": 0.56}, "threshold_shift_V": 0.06, "largest_force_left_eV_per_angstrom": 1.586, "dopants": {"Hg": {"effective_coordination_number": 2.0, "oxygen_bond_angstrom": 2.059, "share_of_its_oxygens_on_Si": 0.0, "share_of_its_oxygens_on_Hf": 0.75}, "Ti": {"effective_coordination_number": 4.59, "oxygen_bond_angstrom": 1.874, "share_of_its_oxygens_on_Si": 0.3, "share_of_its_oxygens_on_Hf": 0.59}}, "Si_O_Si_bridges": 42, "oxygens_on_one_Si": 12, "O_O_bonds": 0}, "structure_from_the_learned_potentials": {"cell_angstrom": [10.5, 10.5, 29.0], "elements": "O O Si O Si O O O O O Si Si O O O O O O O Si O O Si O O O O O Si O O O O Si O Si O Si O O Si O O O Si O O O Si O Si Si Si Si Si O O O O O O O O O Si Si Si Si O Si O Si Hf O O O Hf Hf O O O O O O Hf Hf O O O O O O O O O O O O O O O Hf Hf O O Hf Hf O O Hf Hf O O O Hf O O Hf Hf Hf O Hf O O O O O Hf O O Hf Hf O Hf O O O O Hf Hf O O Hf Hf O O O O O Ti Ti O O Ti Ti O O O O Ti O Hg O O Hg Ti", "tags": "0001001101111000001110110011010100000101011001001011111111001111100000001122122121212221211112212222221121111222212211221121211222112111121211121111111111111111111111", "positions_angstrom": [[3.497, 2.172, 6.274], [4.709, 10.22, 8.6], [0.591, 2.062, 8.635], [7.478, 2.591, 9.333], [2.102, 1.363, 6.284], [1.678, 7.81, 5.176], [0.574, 1.987, 10.24], [3.019, 3.702, 11.355], [9.574, 1.588, 8.292], [8.57, 0.409, 10.461], [6.878, 4.013, 9.763], [9.287, 5.13, 11.533], [5.554, 3.882, 10.665], [1.025, 2.388, 5.618], [9.637, 4.157, 6.366], [4.038, 8.484, 5.828], [7.383, 0.137, 8.243], [5.687, 0.768, 6.434], [4.872, 8.06, 10.839], [4.31, 4.67, 11.347], [9.971, 6.222, 10.513], [10.448, 8.305, 8.909], [4.612, 1.028, 9.608], [7.951, 4.74, 10.707], [1.365, 6.654, 7.556], [8.922, 6.267, 7.987], [8.06, 7.93, 9.785], [2.373, 7.911, 9.821], [2.509, 8.99, 5.934], [9.799, 8.823, 11.923], [2.26, 10.498, 5.408], [3.222, 1.239, 10.411], [4.19, 7.248, 8.204], [8.236, 1.189, 9.111], [9.948, 6.637, 5.641], [6.011, 10.142, 7.575], [7.526, 5.428, 5.947], [3.888, 7.302, 9.81], [5.747, 3.474, 6.348], [7.0, 8.861, 12.217], [4.978, 2.168, 6.888], [0.399, 5.114, 14.446], [1.585, 1.886, 12.507], [4.911, 2.234, 8.531], [9.001, 5.64, 6.495], [5.176, 7.611, 13.614], [5.216, 6.1, 6.308], [1.629, 1.094, 7.832], [1.719, 4.996, 15.359], [0.963, 3.523, 7.995], [5.433, 8.518, 12.317], [9.356, 7.124, 9.293], [5.44, 0.859, 12.415], [2.993, 2.154, 11.776], [9.369, 5.678, 14.587], [3.845, 5.792, 10.296], [4.67, 5.181, 12.818], [2.8, 6.087, 14.76], [6.573, 4.87, 8.401], [2.074, 9.091, 7.486], [1.346, 5.287, 16.896], [5.731, 0.934, 10.78], [10.318, 3.908, 11.72], [4.252, 1.913, 12.768], [0.163, 2.325, 11.805], [6.244, 4.941, 6.794], [4.938, 7.596, 6.836], [1.471, 7.997, 8.482], [6.199, 8.6, 7.108], [1.042, 6.544, 5.957], [1.518, 5.007, 5.673], [0.704, 3.779, 6.393], [9.774, 9.284, 19.611], [7.424, 3.111, 18.235], [6.369, 6.506, 22.009], [9.869, 3.983, 21.819], [6.31, 3.996, 19.658], [8.118, 5.39, 22.301], [8.114, 9.269, 23.755], [8.078, 10.391, 20.144], [6.368, 3.981, 21.817], [8.155, 4.934, 20.233], [2.868, 6.505, 22.011], [10.123, 2.834, 17.979], [4.618, 5.391, 22.301], [1.117, 0.143, 22.287], [8.121, 6.83, 23.821], [6.748, 1.041, 13.282], [9.867, 1.262, 22.001], [8.464, 1.943, 15.737], [10.185, 10.398, 17.905], [5.814, 10.349, 17.987], [4.585, 5.142, 20.208], [4.616, 9.27, 23.759], [4.618, 6.83, 23.824], [1.268, 5.2, 20.02], [6.365, 9.234, 21.806], [4.616, 4.016, 23.77], [9.868, 6.508, 21.999], [4.616, 1.575, 23.816], [9.868, 9.236, 21.804], [6.369, 7.98, 23.392], [0.86, 6.893, 17.952], [4.448, 10.066, 15.697], [2.868, 9.231, 21.805], [4.76, 6.616, 18.148], [10.112, 4.09, 19.656], [9.344, 7.975, 18.016], [4.617, 10.447, 20.182], [1.117, 5.391, 22.3], [9.868, 7.978, 23.386], [1.119, 4.017, 23.772], [1.117, 1.574, 23.818], [0.974, 8.142, 16.471], [2.868, 7.98, 23.392], [2.867, 1.257, 22.0], [0.993, 0.032, 20.175], [5.967, 9.1, 16.306], [9.868, 2.724, 23.399], [6.367, 2.723, 23.398], [7.696, 9.641, 15.482], [8.518, 0.754, 14.2], [8.116, 4.016, 23.774], [4.957, 2.052, 16.893], [2.866, 3.981, 21.816], [0.948, 8.062, 19.715], [2.465, 3.543, 15.364], [4.616, 0.141, 22.285], [1.113, 6.829, 23.821], [6.367, 1.258, 22.003], [6.351, 9.263, 19.671], [2.964, 3.828, 19.605], [8.117, 1.574, 23.82], [1.082, 1.266, 18.53], [2.812, 10.468, 18.303], [2.737, 2.446, 18.016], [9.645, 5.593, 18.378], [1.116, 9.269, 23.758], [9.687, 8.905, 16.094], [8.117, 0.144, 22.286], [5.011, 7.229, 16.24], [8.083, 7.768, 20.175], [2.861, 8.935, 19.655], [2.868, 2.723, 23.395], [9.533, 1.618, 12.687], [4.732, 2.58, 19.622], [1.169, 2.691, 19.987], [4.727, 7.952, 19.747], [8.851, 5.64, 13.018], [8.079, 6.659, 18.793], [4.574, 6.025, 14.474], [2.855, 7.363, 18.298], [3.841, 4.74, 17.897], [4.401, 1.13, 18.365], [3.95, 3.495, 16.458], [6.687, 7.989, 18.036], [5.059, 4.582, 15.515], [10.153, 10.236, 14.745], [9.244, 7.191, 15.131], [8.618, 3.265, 16.87], [4.687, 9.928, 12.616], [1.034, 8.928, 13.0], [8.624, 4.69, 15.675], [6.516, 5.575, 18.432], [2.907, 9.346, 14.612], [8.369, 9.192, 11.074]]}, "structure_after_r2SCAN": {"cell_angstrom": [10.5, 10.5, 29.0], "elements": "O O Si O Si O O O O O Si Si O O O O O O O Si O O Si O O O O O Si O O O O Si O Si O Si O O Si O O O Si O O O Si O Si Si Si Si Si O O O O O O O O O Si Si Si Si O Si O Si Hf O O O Hf Hf O O O O O O Hf Hf O O O O O O O O O O O O O O O Hf Hf O O Hf Hf O O Hf Hf O O O Hf O O Hf Hf Hf O Hf O O O O O Hf O O Hf Hf O Hf O O O O Hf Hf O O Hf Hf O O O O O Ti Ti O O Ti Ti O O O O Ti O Hg O O Hg Ti", "tags": "0001001101111000001110110011010100000101011001001011111111001111100000001122122121212221211112212222221121111222212211221121211222112111121211121111111111111111111111", "positions_angstrom": [[3.497, 2.172, 6.274], [4.709, 10.22, 8.6], [0.591, 2.062, 8.635], [7.452, 2.565, 9.349], [2.102, 1.363, 6.284], [1.678, 7.81, 5.176], [0.597, 2.034, 10.244], [2.991, 3.678, 11.362], [9.574, 1.588, 8.292], [8.633, 0.404, 10.45], [6.863, 4.001, 9.745], [9.292, 5.165, 11.463], [5.53, 3.898, 10.65], [1.025, 2.388, 5.618], [9.637, 4.157, 6.366], [4.038, 8.484, 5.828], [7.383, 0.137, 8.243], [5.687, 0.768, 6.434], [4.928, 7.901, 10.844], [4.252, 4.691, 11.238], [10.018, 6.197, 10.442], [10.448, 8.305, 8.909], [4.61, 1.024, 9.582], [7.98, 4.686, 10.669], [1.365, 6.654, 7.556], [8.922, 6.267, 7.987], [8.114, 7.935, 9.849], [2.39, 7.959, 9.826], [2.509, 8.99, 5.934], [10.05, 8.891, 11.952], [2.26, 10.498, 5.408], [3.205, 1.208, 10.394], [4.19, 7.248, 8.204], [8.236, 1.189, 9.111], [9.948, 6.637, 5.641], [6.011, 10.142, 7.575], [7.526, 5.428, 5.947], [3.871, 7.272, 9.786], [5.747, 3.474, 6.348], [7.068, 8.993, 12.12], [4.978, 2.168, 6.888], [0.39, 5.321, 14.246], [1.577, 1.841, 12.484], [4.911, 2.234, 8.531], [9.001, 5.64, 6.495], [5.442, 7.659, 13.578], [5.216, 6.1, 6.308], [1.629, 1.094, 7.832], [1.729, 5.176, 15.121], [0.963, 3.523, 7.995], [5.534, 8.516, 12.227], [9.371, 7.12, 9.265], [5.384, 0.8, 12.372], [3.012, 2.136, 11.734], [9.338, 5.798, 14.418], [3.701, 5.735, 10.168], [4.601, 5.345, 12.653], [2.815, 6.28, 14.57], [6.573, 4.87, 8.401], [2.074, 9.091, 7.486], [1.367, 5.416, 16.662], [5.712, 0.957, 10.77], [10.356, 3.976, 11.766], [4.195, 1.838, 12.777], [0.152, 2.406, 11.76], [6.244, 4.941, 6.794], [4.938, 7.596, 6.836], [1.471, 7.997, 8.482], [6.199, 8.6, 7.108], [1.042, 6.544, 5.957], [1.518, 5.007, 5.673], [0.704, 3.779, 6.393], [9.782, 9.422, 19.351], [7.526, 3.198, 18.113], [6.365, 6.718, 21.685], [9.865, 4.195, 21.495], [6.314, 4.13, 19.383], [8.115, 5.602, 21.977], [8.111, 9.482, 23.431], [8.075, 10.557, 19.789], [6.365, 4.193, 21.493], [8.145, 5.162, 19.921], [2.865, 6.717, 21.686], [10.157, 2.925, 17.665], [4.614, 5.603, 21.977], [1.113, 0.355, 21.963], [8.118, 7.043, 23.497], [6.664, 1.06, 13.268], [9.864, 1.474, 21.677], [8.353, 2.013, 15.593], [10.188, 10.475, 17.598], [5.682, 10.36, 17.596], [4.563, 5.322, 19.857], [4.612, 9.483, 23.435], [4.615, 7.042, 23.5], [1.225, 5.385, 19.59], [6.362, 9.446, 21.481], [4.613, 4.229, 23.446], [9.865, 6.72, 21.675], [4.613, 1.787, 23.492], [9.865, 9.449, 21.479], [6.366, 8.192, 23.068], [0.842, 6.888, 17.862], [4.381, 10.001, 15.149], [2.865, 9.443, 21.481], [4.707, 6.662, 17.993], [10.081, 4.182, 19.356], [9.467, 8.022, 17.809], [4.609, 10.627, 19.829], [1.114, 5.603, 21.976], [9.865, 8.19, 23.062], [1.115, 4.229, 23.448], [1.114, 1.786, 23.494], [0.942, 8.174, 16.164], [2.865, 8.192, 23.068], [2.864, 1.47, 21.676], [0.984, 0.207, 19.856], [5.912, 9.117, 15.954], [9.865, 2.936, 23.075], [6.364, 2.936, 23.073], [7.708, 9.709, 15.244], [8.429, 0.836, 14.083], [8.113, 4.229, 23.449], [4.944, 2.104, 16.56], [2.863, 4.193, 21.492], [0.977, 8.211, 19.497], [2.471, 3.716, 15.051], [4.613, 0.354, 21.961], [1.11, 7.042, 23.497], [6.364, 1.47, 21.679], [6.372, 9.41, 19.33], [2.965, 3.932, 19.297], [8.114, 1.787, 23.496], [1.067, 1.388, 18.219], [2.784, 10.529, 17.94], [2.741, 2.513, 17.722], [9.583, 5.621, 18.021], [1.113, 9.482, 23.434], [9.573, 9.0, 15.96], [8.114, 0.356, 21.962], [4.97, 7.288, 16.051], [8.072, 7.934, 19.868], [2.883, 9.076, 19.38], [2.864, 2.936, 23.071], [9.544, 1.648, 12.612], [4.733, 2.744, 19.291], [1.164, 2.851, 19.678], [4.75, 8.1, 19.471], [8.791, 5.772, 12.88], [8.062, 6.755, 18.518], [4.608, 6.125, 14.306], [2.834, 7.508, 18.013], [3.806, 4.824, 17.578], [4.369, 1.234, 18.062], [3.966, 3.582, 16.144], [6.796, 8.138, 17.694], [5.134, 4.652, 15.266], [10.221, 10.409, 14.705], [9.139, 7.272, 15.031], [8.621, 3.38, 16.658], [4.662, 9.853, 12.51], [0.991, 9.893, 12.903], [8.603, 4.751, 15.439], [6.512, 5.679, 18.108], [2.601, 9.096, 15.576], [8.55, 9.203, 11.084]]}, "run_times": ["melt and quench of 2 cells with the learned potential PET-MAD, 64 runs (166 atoms): 3,304 to 5,383 s each on 4 vCPUs (AMD EPYC, Intel Xeon).", "r²SCAN relaxation, 123 runs (166 atoms): 114 to 1,283 s each on 16 vCPUs (AMD EPYC, Intel Xeon).", "HSE06 single point, 4 runs (166 atoms): 434 to 530 s each on 16 vCPUs (AMD EPYC)."]}